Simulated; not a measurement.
{"formula": "BaDy2MnO5", "space_group": "Pnma", "property": "Bader charges", "method": {"name": "r²SCAN+U (U = 1.7 eV on Mn), with Bader's analysis of the density", "program": "our DFT code", "known_error": "In our tests on ten compounds of lanthanides with 4f in the core, our DFT code's charge on the lanthanide was 0.03 to 0.08 e higher than VASP's, and no other element's differed by more."}, "notes": ["A Bader charge is not an oxidation state: in a salt it's usually smaller, and in an alloy it also counts how the atoms share the space.", "Our own script averages the atoms' charges, and gives any maximum of the density on a bond between two like atoms of a non-metal or metalloid to those atoms.", "The remaining notes are on the crystal's structure and ground state.", "Dy is calculated as trivalent, with its 4f electrons held in the core, so their moment and levels are left out. Its PAW file is pslibrary's, regenerated with an added f projector that was set by agreement with VASP.", "In our tests on oxides of divalent Mn or Ni, the gap in r²SCAN with a U was mostly too narrow, by up to 1.8 eV.", "r²SCAN+U can choose the wrong magnetic order, or give one to a crystal that really has none."], "structure": {"cell": {"a": 12.4, "b": 5.75, "c": 7.126}, "sites": [["Ba", "4c", 0.1006, 0.25, 0.0819], ["Dy", "4c", 0.2066, 0.25, 0.6243], ["Dy", "4c", 0.4257, 0.25, 0.9012], ["Mn", "4c", 0.3479, 0.25, 0.3087], ["O", "4c", 0.3989, 0.25, 0.5786], ["O", "8d", 0.0649, 0.4991, 0.6639], ["O", "8d", 0.2243, -0.0007, 0.3624]], "relaxed_in": "r²SCAN+U (U = 1.7 eV on Mn)", "starting_structure": "a measured one from the Crystallography Open Database"}, "values": {"mean_charges_e": {"Ba": 1.53, "Dy": 2.14, "Mn": 1.4, "O": -1.44}, "mean_basin_volumes_Å3": {"Ba": 23.2, "Dy": 13.1, "Mn": 10.1, "O": 13.5}}, "ground_state": {"method": "r²SCAN+U", "program": "our DFT code", "energy_above_hull_meV_per_atom": 0, "magnetic_order_without_4f_moments": "antiferromagnetic"}, "notes_on_the_results": {"notes": ["The remaining notes are on the crystal's structure and ground state.", "In rougher runs, whose k-points may differ, another magnetic order lies level with the one that is given, and has a gap in r²SCAN+U that is about 0.3 eV wider."]}, "run_times": {"this_property": ["Our DFT code, r²SCAN+U single point with Bader charges (36 atoms, 80 k-points, spin-polarised): 97 s on 16 vCPUs (AMD EPYC)."]}}